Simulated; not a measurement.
{"material": "YAuPb", "space_group": "F-43m (216)", "method": "Plane-wave PAW DFT in our DFT code, on a perfect, fully ordered crystal, which may really be disordered, or stable only at another pressure or temperature. The main method, r²SCAN, relaxed it at 0 K within its space group, and searched its primitive cell for a lower electronic or magnetic state. Its Fermi surface is in r²SCAN, PBEsol, LAK (the meta-GGA of Lebeda, Aschebrock and Kümmel), HSE06 and r²SCAN with spin–orbit coupling, all from that structure and any moments, with no further search. Spin–orbit coupling is left out unless it's named. The interpolated bands were cut into sheets at a row of energies, for a thermal mean at 295 K, and Chambers's formula was summed over the electrons' semiclassical orbits on them, without magnetic breakdown. Except in any section on phonons, the scattering isn't calculated. Every state is assumed to have either the same mean free path λ or the same relaxation time, whose size then cancels from the weak-field Hall coefficient.", "definitions": "The Hall tensor R is that of E = (R B) × J, and is negative for electrons. Its mean is a third of its trace. The Hall density is 1/|eR|, from that mean, and counts the carriers only for a single round pocket. ρλ is the resistivity times an equal path, and its mean is that of the mean conductivity. The Hall mobility is the size of the mean R over the mean resistivity, so in an anisotropic metal it mixes directions. It's left out where the anisotropy is extreme, or puts it above the mobility for every choice of axes. The ballistic conductance is per area of the named plane. x lies along a, y in the plane of a and b, and z at right angles to both.", "tests": "Our tests, as shares of a Hall tensor's largest component (or of 0.5e-10 m³/C, if that is more), for assumed scattering: in the main method, finer meshes and sheets moved about 4,000 metals' tensors at 0 K by a median 0.3%, about one in 100 by over 10%, and the worst by 56%. Our own sum over the triangles stands in for the orbits where the usual sheets failed, where ρλ differs over tenfold between directions, or where the tensors at 0 and 295 K lie very far apart. In PBEsol, VASP with BoltzTraP2 repeated 131 cells of up to 8 atoms within a median 2.5% for equal paths and 5% for equal times, though a tenth were over about 20% off, and the worst 73%. The finer settings moved the mean transverse magnetoresistance at 100 T nm by a median 0.3% of itself and up to 20%, where it's over 0.001%. HSE06's k-mesh is twice as coarse as the others', and neither it nor the phonons' meshes were tested.", "lab_check": "Our Hall coefficients missed their lab check, which was fixed beforehand for equal paths. In 15 nonmagnetic compounds at room temperature, two of them silicides and none an aluminide, the main method's differed from the measured ones by a median 59%, with one sign wrong, and 5 of 14 elements' signs were wrong too. For equal times the compounds' differed by 57%, with no sign wrong. With the phonons' own scattering they differed by 39%, with no sign wrong, in the 14 that gave a value. Most of the measurements are of films or were read off figures, and three doubtful ones were left out. Other studies of three of our worst misses, which we looked for only afterwards, differ from those used by up to tenfold and lie nearer to ours, so these figures may overstate our errors up to twofold.", "doubts": ["Some of these results are doubtful; see the notes after them."], "with_the_phonons'_scattering": {"method": "The linearised Boltzmann equation was solved at 295 K, at each functional's own 0 K lattice and without spin–orbit coupling, with harmonic phonons and their couplings from density-functional perturbation theory. It leaves out thermal expansion, anharmonicity, defects and all other scattering. The mean free path is ρλ over the resistivity, averaged over three axes.", "doubts": ["Some of these results are doubtful; see the notes after them."], "by_method": {"PBEsol": {"Hall_coefficient_1e-10_m3_C": -336.0, "resistivity_uohm_cm": 170.0, "mean_free_path_nm": 24.2, "Hall_mobility_cm2_V_s": 200.0, "cell_lengths_A": [6.738, 6.738, 6.738]}, "RPBE": {"Hall_coefficient_1e-10_m3_C": 17.6, "resistivity_uohm_cm": 163.0, "mean_free_path_nm": 20.7, "Hall_mobility_cm2_V_s": 11.0, "cell_lengths_A": [6.917, 6.917, 6.917]}}, "no_result": {"r²SCAN": "It has a gap, or nearly one, in this functional, and the phonons' scattering didn't converge with its mesh."}, "the_resistivity's_lab_check": "This method missed its lab check. At room temperature the main method differed from the measured phonon-limited resistivities of 10 compounds by a factor of 1.6 on average (7 too low). Studies of one compound can differ by 70%. It differed from 16 less certain values, most of which include defects' resistance, by a factor of 1.9 on average (15 too low).", "notes_on_the_results": {"doubts": ["In RPBE the program puts the Hall tensor's numerical error at over 5%.", "In PBEsol and RPBE the resistivity hadn't converged with the scattering's mesh.", "With the phonons' scattering, the methods disagree on the mean Hall coefficient's sign."]}}, "Hall_coefficient_at_295_K_for_assumed_scattering_1e-10_m3_C": {"PBEsol": {"equal_mean_free_paths": -79.0, "equal_relaxation_times": -119.0}, "r²SCAN with spin–orbit coupling": {"equal_mean_free_paths": -36.2, "equal_relaxation_times": 69.3}}, "no_result": {"r²SCAN": "It has a gap, or at least no Fermi surface that could be resolved at 0 K.", "LAK": "It has a gap, or at least no Fermi surface that could be resolved at 0 K.", "HSE06": "It has a gap, or at least no Fermi surface that could be resolved at 0 K."}, "its_mean_for_equal_paths": {"sign": "All 2 methods with a value have it negative, though they share that assumption.", "range_across_methods_1e-10_m3_C": 42.8, "as_percent_of_their_mean_size": 74.0, "equal_times_give_the_opposite_sign_in": ["r²SCAN with spin–orbit coupling"]}, "magnetoresistance": {"about": "The rise of the resistivity in a field, in % and to no finer than 0.001, for equal paths. It depends only on the field times the path. A mean is over fields and currents along x, y and z. These values have no lab check.", "transverse_mean": {"PBEsol": {"100 T nm": 8.4, "1000 T nm": 220.0}, "r²SCAN with spin–orbit coupling": {"100 T nm": 5.6, "1000 T nm": 160.0}}, "longitudinal_mean": {"PBEsol": {"100 T nm": 4.2, "1000 T nm": 23.0}, "r²SCAN with spin–orbit coupling": {"100 T nm": 0.48, "1000 T nm": 3.3}}}, "Fermi_surface": {"PBEsol": {"rho_lambda_1e-16_ohm_m2": 359.0, "mean_speed_1e5_m_s": 2.49, "ballistic_conductance_1e15_S_m2": {"(001)": 0.0201, "(110)": 0.0212, "(111)": 0.0213}}, "r²SCAN with spin–orbit coupling": {"rho_lambda_1e-16_ohm_m2": 324.0, "mean_speed_1e5_m_s": 2.82, "ballistic_conductance_1e15_S_m2": {"(001)": 0.0209, "(110)": 0.0233, "(111)": 0.0247}}}, "at_0_K": {"Hall_coefficient_1e-10_m3_C": {"r²SCAN": "It has a gap, or at least no Fermi surface that could be resolved at 0 K.", "PBEsol": {"equal_mean_free_paths": -260.0, "equal_relaxation_times": -246.0}, "LAK": "It has a gap, or at least no Fermi surface that could be resolved at 0 K.", "HSE06": "It has a gap, or at least no Fermi surface that could be resolved at 0 K.", "r²SCAN with spin–orbit coupling": {"equal_mean_free_paths": -73.7, "equal_relaxation_times": 245.0}}, "largest_change_of_a_component_with_finer_meshes_and_sheets_in_r²SCAN": "The finer run gave no value. It has a gap, or at least no Fermi surface that could be resolved at 0 K."}, "copper_calculated_likewise": {"Hall_coefficient_at_295_K_1e-10_m3_C": {"with_the_phonons'_scattering": {"r²SCAN": -0.399, "PBEsol": -0.389, "RPBE": -0.477}, "equal_mean_free_paths": {"r²SCAN": -0.357, "PBEsol": -0.358, "LAK": -0.35, "HSE06": -0.375}, "equal_relaxation_times": {"r²SCAN": -0.452, "PBEsol": -0.453, "LAK": -0.444, "HSE06": -0.472}}, "transverse_magnetoresistance_at_100_T_nm_percent": {"r²SCAN": 0.027, "PBEsol": 0.027, "LAK": 0.027, "HSE06": 0.028}}, "structure_in_r²SCAN": {"conventional_cell": {"lengths_A": [6.7962, 6.7962, 6.7962], "angles_deg": [90.0, 90.0, 90.0]}, "primitive_vectors_A": [[0.0, 3.3981, 3.3981], [3.3981, 0.0, 3.3981], [3.3981, 3.3981, 0.0]], "fractional_sites": [["Y", 0.0, 0.0, 0.0], ["Au", 0.25, 0.25, 0.25], ["Pb", 0.5, 0.5, 0.5]]}, "notes_on_the_results": {"doubts": ["In PBEsol and r²SCAN with spin–orbit coupling its Fermi surface is small, so a slight shift of its bands or slight doping could change these values greatly.", "It has a gap, or nearly one, in r²SCAN, LAK and HSE06, so it may be no metal. A hybrid's coarse mesh can open a false gap.", "The mean Hall coefficient's sign depends on the scattering: PBEsol's for equal paths is the opposite of that for the phonons' own scattering in RPBE, and so may be wrong."]}, "run_times": ["r²SCAN relaxation of the crystal, with a search for lower electronic states, in our DFT code (3 atoms): 46 s on 32 vCPUs (Intel Xeon).", "r²SCAN Fermi sheets at 295 K, with their orbits in a magnetic field, in our DFT code (3 atoms): 52 s on 16 vCPUs (AMD EPYC).", "r²SCAN Fermi sheets at 0 K, with their orbits in a magnetic field, in our DFT code, 2 runs (3 atoms): 8 to 12 s each on 16 vCPUs (AMD EPYC, Intel Xeon).", "PBEsol Fermi sheets at 295 K, with their orbits in a magnetic field, in our DFT code (3 atoms): 47 s on 16 vCPUs (AMD EPYC).", "PBEsol Fermi sheets at 0 K, with their orbits in a magnetic field, in our DFT code (3 atoms): 9 s on 16 vCPUs (Intel Xeon).", "LAK Fermi sheets at 295 K, with their orbits in a magnetic field, in our DFT code (3 atoms): 26 s on 16 vCPUs (Intel Xeon).", "LAK Fermi sheets at 0 K, with their orbits in a magnetic field, in our DFT code (3 atoms): 14 s on 16 vCPUs (Intel Xeon).", "HSE06 Fermi sheets at 295 K, with their orbits in a magnetic field, in our DFT code (3 atoms): 67 s on 16 vCPUs (AMD EPYC 9755).", "HSE06 Fermi sheets at 0 K, with their orbits in a magnetic field, in our DFT code (3 atoms): 28 s on 16 vCPUs (Intel Xeon).", "r²SCAN with spin–orbit coupling Fermi sheets at 295 K, with their orbits in a magnetic field, in our DFT code (3 atoms): 102 s on 16 vCPUs (Intel Xeon).", "r²SCAN with spin–orbit coupling Fermi sheets at 0 K, with their orbits in a magnetic field, in our DFT code (3 atoms): 99 s on 16 vCPUs (Intel Xeon).", "r²SCAN phonons and their Hall coefficient, in our DFT code (3 atoms): 712 s on 32 vCPUs (AMD EPYC).", "PBEsol relaxation of the crystal, with a search for lower electronic states, in our DFT code (3 atoms): 33 s on 32 vCPUs (AMD EPYC 9755).", "PBEsol phonons and their Hall coefficient, in our DFT code (3 atoms): 790 s on 32 vCPUs (Intel Xeon).", "RPBE relaxation of the crystal, with a search for lower electronic states, in our DFT code (3 atoms): 55 s on 32 vCPUs (Intel Xeon).", "RPBE phonons and their Hall coefficient, in our DFT code (3 atoms): 668 s on 32 vCPUs (AMD EPYC)."]}